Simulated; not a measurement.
{"formula": "Mn2PaF11", "space_group": "C2/c", "property": "altermagnetism and spin splitting", "method": {"name": "r²SCAN+U (U = 1.7 eV on Mn)", "program": "dft", "known_error": "Its classing of a given order agreed with a second analysis for all 137 antiferromagnets in our tests, so it is as sure as the calculated order and structure."}, "notes": ["The values leave out spin–orbit coupling.", "The remaining notes are on the crystal's structure and ground state.", "Few compounds of Pa have been made, so a missing competing phase is likelier than usual.", "In our tests on five chlorides and bromides, the gap in r²SCAN with a U was up to 1.5 eV too narrow. We have tested no fluoride, whose gap may be several eV too narrow.", "r²SCAN+U can choose the wrong magnetic order, or give one to a crystal that really has none."], "structure": {"cell": {"a": 13.517, "b": 8.5, "c": 8.535, "beta": 127.93}, "sites": [["Mn", "8f", 0.2487, 0.0922, 0.1569], ["Pa", "4e", 0, 0.253, 0.25], ["F", "4c", 0.25, 0.25, 0], ["F", "8f", 0.1106, 0.308, 0.5653], ["F", "8f", 0.1127, 0.0459, 0.4139], ["F", "8f", 0.117, 0.1997, 0.1516], ["F", "8f", 0.1159, 0.4669, 0.3101], ["F", "8f", 0.2442, 0.0515, 0.7946]], "relaxed_in": "r²SCAN+U (U = 1.7 eV on Mn)", "starting_structure": "a calculated one from the Alexandria database"}, "values": {"is_altermagnet": false, "largest_spin_moment_within_a_sphere_μB": 3.15, "best_other_order_less_best_altermagnet_meV_per_magnetic_atom": -8.0}, "ground_state": {"method": "r²SCAN+U", "program": "dft", "energy_above_hull_meV_per_atom": 76, "magnetic_order": "antiferromagnetic"}, "notes_on_the_results": {"notes": ["In the calculated order, spins are opposed in all of the Mn–Mn pairs at 3.81 Å and in all at 4.53 Å. The real crystal's pattern can be another.", "It isn't an altermagnet, since an inversion takes one spin's atoms to the other's, which makes the two spins' bands the same at every k-point. Of the orders that were searched, the best altermagnet lies 8 meV per Mn higher. That compares the best order of each sort on the structure and k-points of the search's rougher runs, and so leaves out what each gains by relaxing."]}}